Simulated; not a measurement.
{"material": "amorphous Ti₃₈Hf₃₁Si₂₅Ta₆ oxide", "family": "amorphous high-κ oxides", "design": {"base": "Ti", "second": "Hf", "second_percent": 31, "third": "Ta", "third_percent": 6, "fourth": "Si", "fourth_percent": 25, "nitrogen": 0}, "nominal_atomic_percent": {"Hf": 10.23, "O": 67.0, "Si": 8.25, "Ta": 1.98, "Ti": 12.54}, "method": "One cell of this glass, which learned potentials quenched from the melt and DFT then relaxed. One cell's values scatter about the glass's. Springs kept the hot anions from pairing. So fast a quench leaves more disorder than a real glass has, and the composition may really crystallise or unmix. VASP then calculated the cells in r²SCAN+rVV10 at one k-point, without spin. A cell counts as relaxed if no force is over 0.15 eV/Å. A learned potential proposes how the ions follow a strain or a field, and directions in which it slides are pinned. That can leave one cell's modulus a fifth too high. The moduli are Voigt's averages, an upper bound. Neighbours are counted within 1.32 times the cation's usual distance to its three nearest anions, and their means are over the cations. The mean bond length averages each kind of bond's median. The formation energy is from the elements' crystals and molecules, whose runs had their own cutoff and k-meshes, with no correction. The electrons' responses are plain r²SCAN's. The spectrum is of independent electrons on a finer mesh, with the empty bands raised by HSE06's shift. Tauc's line is fitted where α is 30,000 to 200,000 per cm, and no gap is given where it ends well below the cells' lowest transitions. The index is at 633 nm, from ε∞ in a finite field, with that spectrum's dispersion.", "check_against_measurements": {"summary": "Against measurements on dense films and bulk glasses of oxides and oxynitrides, this method's mean error, and its root-mean-square error in a change, were: density 1% low and 5% (45 cases); Young's modulus 18% low and 21% (29 cases); index 1% high and 3% (34 cases); dielectric constant κ 3% low and 37% (76 cases); Tauc gap 13% low and 23% (31 cases, and 1 with no value). Over amorphous materials of all sorts, they were 1% high and 2% for 50 bond lengths, and 1% high and 13% for 53 coordination numbers. No formation energy or thermal conductivity was compared.", "properties": {"density": {"bar": "met", "least_change_taken_as_resolved": "12%"}, "Young's modulus": {"bar": "missed, with an error in a change of 21% (23% among films), against a bar of 11% and 64% for predicting no change", "least_change_taken_as_resolved": "26%"}, "refractive index": {"bar": "missed, with an error in a change of 4.1% among films, against a bar of 3.5% and 19% for predicting no change", "least_change_taken_as_resolved": "7%"}, "dielectric constant κ": {"bar": "missed, with an error in a change of 37% (45% among films), against a bar of 15% and 90% for predicting no change", "least_change_taken_as_resolved": "57%"}, "Tauc gap": {"bar": "missed, with an error in a change of 23%, against a bar of 9% and 39% for predicting no change", "least_change_taken_as_resolved": "26%"}, "mean bond length": {"bar": "missed, with an error in a change of 2.7% among films, against a bar of 2% and 22% for predicting no change", "least_change_taken_as_resolved": "4%"}, "mean coordination number": {"bar": "missed, with an error in a change of 13% (15% among films), against a bar of 10% and 69% for predicting no change", "least_change_taken_as_resolved": "17%"}}}, "atoms_in_the_cell": {"Hf": 10, "O": 65, "Si": 8, "Ta": 2, "Ti": 12}, "density_g_per_cm3": 5.552, "youngs_modulus_gpa": 98.569, "mean_coordination": 5.375, "mean_bond_length_angstrom": 1.929, "formation_energy_ev_per_atom": -3.317, "static_dielectric_constant": 16.667, "refractive_index": 2.051, "tauc_gap_ev": 4.371, "bulk_modulus_gpa": 61.612, "shear_modulus_gpa": 39.96, "electronic_dielectric_constant": 4.046, "hse06_gap_between_levels_at_gamma_ev": 4.467, "failures": [], "structure_from_the_learned_potential": {"cubic_cell_side_angstrom": 10.604, "positions_angstrom": {"Hf": [[0.455, 5.613, 0.687], [0.408, 1.405, 4.634], [8.782, 4.194, 4.328], [7.259, 4.043, 7.785], [7.933, 7.537, 1.74], [5.106, 2.447, 10.09], [1.769, 2.554, 10.342], [5.444, 9.336, 3.014], [6.056, 1.957, 3.123], [8.869, 9.949, 3.958]], "O": [[9.788, 0.875, 2.887], [3.548, 8.851, 2.306], [6.676, 0.481, 6.698], [1.281, 1.678, 6.346], [4.057, 0.979, 6.773], [3.342, 6.729, 6.628], [1.504, 0.971, 8.93], [0.124, 6.48, 9.321], [3.3, 2.641, 9.024], [7.846, 2.95, 2.913], [8.274, 0.872, 0.185], [7.084, 3.241, 9.958], [4.698, 4.388, 10.388], [4.575, 7.531, 10.009], [1.676, 5.31, 4.586], [9.6, 7.045, 0.75], [2.367, 9.062, 8.84], [9.126, 0.969, 5.426], [1.963, 6.877, 0.914], [5.674, 10.564, 9.482], [6.944, 0.038, 3.602], [5.614, 2.263, 5.056], [8.276, 9.806, 8.648], [0.104, 5.431, 2.711], [3.974, 6.301, 2.431], [8.741, 1.858, 8.198], [1.191, 10.375, 1.571], [10.521, 1.806, 0.205], [3.145, 3.694, 6.551], [9.134, 4.081, 0.64], [9.509, 5.819, 5.213], [7.731, 8.127, 10.271], [9.276, 7.886, 3.662], [7.729, 3.863, 5.922], [3.402, 3.887, 3.447], [0.358, 9.794, 7.326], [0.34, 7.643, 5.844], [3.284, 1.995, 0.917], [9.137, 4.371, 8.557], [4.86, 8.202, 5.029], [0.838, 4.188, 9.587], [6.36, 9.139, 1.312], [1.532, 3.913, 1.353], [8.091, 5.521, 2.813], [5.853, 1.718, 1.148], [5.781, 2.632, 7.814], [8.932, 7.259, 7.865], [3.585, 10.215, 0.217], [7.081, 6.816, 5.893], [4.403, 0.505, 3.116], [4.676, 8.846, 7.568], [0.423, 9.934, 4.643], [1.674, 7.614, 3.379], [8.506, 9.202, 5.881], [6.268, 5.609, 8.402], [8.899, 9.437, 1.8], [10.558, 3.326, 4.267], [0.74, 5.046, 7.115], [6.788, 5.974, 0.749], [2.571, 9.166, 5.913], [10.554, 9.497, 9.901], [5.682, 4.069, 2.446], [1.808, 1.87, 3.219], [5.208, 5.562, 4.552], [6.553, 7.622, 3.407]], "Si": [[0.96, 9.125, 5.945], [5.532, 1.618, 6.515], [3.825, 8.247, 6.364], [10.595, 5.085, 8.497], [2.769, 7.399, 2.206], [1.07, 10.015, 8.804], [5.965, 6.96, 4.79], [4.544, 4.966, 3.175]], "Ta": [[8.894, 2.511, 9.963], [2.973, 0.313, 1.789]], "Ti": [[0.203, 6.743, 4.003], [2.321, 5.253, 6.236], [9.395, 7.988, 9.511], [7.167, 9.995, 10.225], [8.849, 7.374, 6.107], [10.019, 0.166, 1.238], [1.587, 3.785, 3.187], [4.147, 9.136, 9.329], [7.504, 4.371, 1.582], [5.5, 5.942, 9.995], [2.735, 2.075, 7.298], [8.381, 0.217, 7.059]]}}, "structure_relaxed_by_dft": {"cubic_cell_side_angstrom": 10.603, "positions_angstrom": {"Hf": [[0.424, 5.573, 0.724], [0.385, 1.418, 4.697], [8.82, 4.251, 4.212], [7.33, 3.916, 7.673], [7.9, 7.542, 1.708], [5.091, 2.394, 10.103], [1.761, 2.525, 10.376], [5.442, 9.337, 3.022], [6.08, 1.945, 3.124], [8.869, 9.945, 3.948]], "O": [[9.797, 0.886, 2.898], [3.538, 8.856, 2.304], [6.596, 0.425, 6.641], [1.196, 1.77, 6.43], [3.986, 0.989, 6.735], [3.375, 6.736, 6.622], [1.496, 0.939, 8.987], [0.126, 6.442, 9.364], [3.291, 2.605, 9.045], [7.851, 2.973, 2.862], [8.287, 0.875, 0.185], [7.065, 3.226, 10.08], [4.689, 4.371, 10.354], [4.607, 7.514, 9.963], [1.688, 5.278, 4.59], [9.59, 7.045, 0.756], [2.374, 9.018, 8.864], [9.094, 0.974, 5.428], [1.929, 6.851, 0.969], [5.672, 0.014, 9.481], [6.953, 0.047, 3.585], [5.591, 2.277, 5.047], [8.258, 9.868, 8.632], [0.031, 5.42, 2.751], [3.992, 6.312, 2.441], [8.533, 1.949, 8.164], [1.195, 10.451, 1.524], [10.485, 1.832, 0.191], [3.178, 3.702, 6.552], [9.149, 4.124, 0.615], [9.5, 5.838, 5.211], [7.738, 8.154, 10.259], [9.309, 7.898, 3.651], [7.752, 3.874, 5.806], [3.435, 3.876, 3.458], [0.39, 9.789, 7.337], [0.338, 7.645, 5.854], [3.3, 2.009, 0.946], [9.169, 4.333, 8.543], [4.872, 8.201, 5.017], [0.869, 4.162, 9.6], [6.347, 9.142, 1.31], [1.502, 3.878, 1.394], [8.046, 5.556, 2.748], [5.833, 1.66, 1.17], [5.775, 2.591, 7.805], [8.961, 7.258, 7.897], [3.614, 10.228, 0.21], [7.083, 6.844, 5.919], [4.409, 0.5, 3.148], [4.689, 8.888, 7.559], [0.419, 9.952, 4.663], [1.71, 7.6, 3.442], [8.52, 9.202, 5.877], [6.355, 5.49, 8.376], [8.9, 9.444, 1.802], [10.561, 3.32, 4.257], [0.776, 5.068, 7.131], [6.779, 5.989, 0.689], [2.582, 9.169, 5.907], [10.549, 9.464, 9.908], [5.68, 4.074, 2.393], [1.83, 1.845, 3.296], [5.264, 5.558, 4.524], [6.595, 7.652, 3.417]], "Si": [[0.972, 9.124, 5.95], [5.479, 1.6, 6.494], [3.843, 8.262, 6.36], [0.022, 5.061, 8.511], [2.768, 7.392, 2.234], [1.083, 9.985, 8.823], [5.992, 6.969, 4.786], [4.563, 4.966, 3.163]], "Ta": [[8.872, 2.562, 9.958], [2.991, 0.315, 1.801]], "Ti": [[0.191, 6.764, 4.014], [2.347, 5.258, 6.23], [9.421, 7.958, 9.554], [7.166, 10.026, 10.225], [8.854, 7.375, 6.143], [9.992, 0.204, 1.241], [1.621, 3.742, 3.222], [4.158, 9.132, 9.33], [7.453, 4.385, 1.512], [5.513, 5.892, 9.905], [2.707, 2.107, 7.315], [8.305, 0.211, 7.031]]}}, "run_times": ["melt and quench on the learned potential PET-MAD-S 1.6 (with VASP's single points, to correct its pressure), 6 runs (97 to 100 atoms): 7,419 to 13,125 s each on 4 vCPUs (AMD EPYC).", "r²SCAN+rVV10 relaxation in VASP, 6 runs (97 to 100 atoms): 286 to 5,354 s each on 16 vCPUs (AMD EPYC, Intel Xeon).", "r²SCAN response to a field in VASP, 3 runs (97 atoms): 860 to 1,755 s each on 16 vCPUs (AMD EPYC, Intel Xeon).", "r²SCAN+rVV10 force constants in VASP, 3 runs (97 atoms): 619 to 777 s each on 16 vCPUs (AMD EPYC, Intel Xeon).", "r²SCAN+rVV10 elastic constants in VASP, 5 runs (97 to 100 atoms): 1,011 to 2,375 s each on 16 vCPUs (AMD EPYC, Intel Xeon).", "HSE06 levels in VASP, 3 runs (97 atoms): 132 to 289 s each on 16 vCPUs (AMD EPYC, Intel Xeon).", "r²SCAN optical spectrum in VASP, 3 runs (97 atoms): 558 to 768 s each on 16 vCPUs (AMD EPYC, Intel Xeon)."]}